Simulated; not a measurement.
{"formula": "CsSnS3", "space_group": "P-1", "property": "dielectric response", "method": {"name": "r²SCAN perturbation theory for the field, and r²SCAN+rVV10 finite displacements for the vibrations, at 0 K", "program": "dft", "known_error": "In our tests against measurements, in r²SCAN, electronic permittivities of main-group and closed-shell compounds were typically 4% too high (65 crystals), and static ones under 20 were 4% off (85, mostly measured at room temperature)."}, "notes": ["The indices and the reflectance, at normal incidence, hold well below the gap and above the vibrations, and the polarisability is by Clausius and Mossotti's relation. A single permittivity is a mean over directions, and the single index and the reflectance follow from the mean electronic permittivity. The principal indices are listed lowest first, and the birefringence is their spread.", "Tensors have x along a and y in the plane of a and b, and a Born tensor is that of the atom at its site's listed position, with a row for each direction of the field. An element's sites are numbered in the structure's order.", "The listed frequencies are harmonic, at Γ and transverse, with each degenerate set given once. Stability away from Γ wasn't calculated.", "The values leave out spin–orbit coupling.", "The remaining notes are on the crystal's structure and ground state.", "The gap in r²SCAN+rVV10 is typically 20 to 30% too narrow, by our tests."], "values": {"static_permittivity": 8.57, "electronic_permittivity": 4.69, "ionic_permittivity": 3.88, "refractive_index": 2.17, "principal_refractive_indices": [1.895, 2.27, 2.308], "birefringence": 0.413, "reflectance_below_the_gap": 0.136, "electronic_polarisability_Å3_per_formula_unit": 19.9, "static_permittivity_tensor": [[10.4, 0.76, 0.23], [0.76, 6.09, -1.03], [0.23, -1.03, 9.24]], "electronic_permittivity_tensor": [[5.14, 0.14, 0.05], [0.14, 3.63, -0.23], [0.05, -0.23, 5.29]], "born_charges_e": [{"site": "Cs", "mean": 1.35, "tensor": [[1.36, -0.07, 0.02], [0.01, 1.33, 0.13], [0.03, 0.12, 1.36]]}, {"site": "Sn", "mean": 3.4, "tensor": [[4.74, 0.14, 0.15], [0.25, 2.07, -0.21], [-0.11, -0.77, 3.4]]}, {"site": "S1", "mean": -1.02, "tensor": [[-0.86, -0.02, 0.1], [-0.02, -0.78, 0.31], [0.28, 0.63, -1.41]]}, {"site": "S2", "mean": -1.83, "tensor": [[-2.62, -0.04, 0.22], [-0.18, -1.13, -0.22], [0.4, -0.11, -1.74]]}, {"site": "S3", "mean": -1.91, "tensor": [[-2.61, -0.01, -0.5], [-0.06, -1.49, -0.02], [-0.61, 0.12, -1.62]]}], "infrared_active_frequencies_cm-1": [51, 66, 74, 102, 126, 145, 153, 232, 257, 287, 321, 344], "permittivity_that_each_adds": [0.59, 0.13, 0.4, 0.01, 0.1, 0.73, 0.49, 0.82, 0.17, 0.14, 0.14, 0.17], "other_optical_frequencies_cm-1": [46, 58, 62, 83, 104, 111, 130, 160, 174, 229, 291, 330, 340, 362, 470], "highest_polar_longitudinal_frequency_cm-1": 368}, "structure": {"cell": {"a": 6.794, "b": 7.002, "c": 7.706, "alpha": 94.4, "beta": 115.46, "gamma": 109.41}, "sites": [["Cs", "2i", 0.2342, 0.1845, 0.3703], ["Sn", "2i", 0.2242, 0.5166, 0.9259], ["S", "2i", 0.1695, 0.6109, 0.6066], ["S", "2i", 0.2217, 0.6971, 0.2066], ["S", "2i", 0.3386, 0.2235, 0.9463]], "relaxed_in": "r²SCAN+rVV10", "starting_structure": "a calculated one from the Materials Project"}, "ground_state": {"method": "r²SCAN+rVV10", "program": "dft", "energy_above_hull_meV_per_atom": 0, "magnetic_order": "none"}, "notes_on_the_results": {"notes": ["Of the 3.88 that the ions add to the mean permittivity, 0.82 comes from the vibration at 232 cm⁻¹ (kinetic energy 82% S and 18% Sn), 0.73 from that at 145 cm⁻¹ (84% S and 11% Sn) and 0.59 from that at 51 cm⁻¹ (58% Cs, 23% Sn and 18% S). The polar vibrations' mean frequency, weighted by what each adds and taken over inverse squares, is 97 cm⁻¹.", "The lowest optical vibration's kinetic energy is 97% Cs, and the highest one's 100% S.", "The structure's symmetry forbids piezoelectricity."]}, "run_times": {"this_property": ["r²SCAN+rVV10 finite-difference Γ-point phonons with their ground state (10 atoms, 48 k-points): 87 s on 16 vCPUs (AMD EPYC).", "r²SCAN DFPT permittivity and Born charges with their ground state (10 atoms, 48 k-points, further k-points of its own for the field's response): 22 s on 16 vCPUs (AMD EPYC).", "Together these used 29 vCPU-minutes."]}}